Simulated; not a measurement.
{"series": "Core levels after adsorption of single atoms on bare NiAl(110)", "what_changes": "the element", "about": "These values are gathered from the members' own records, and the series may have further members that aren't given here. A pair of members is compared in the methods that have both. The methods disagree on it if two put it in opposite orders, each by more than any stated margin, and it's otherwise too close to tell if one is within that margin. Signs are counted likewise. A percentage is null where the mean size is within the margin. Agreement between methods doesn't show that they're right.", "quantities": [{"quantity": "shift from the substrate's own line, of a surface atom that the species has changed, in eV", "methods_and_checks": ["Plane-wave PAW DFT in VASP 6.6.1, as the difference of total energies with and without a core hole, corrected on a surface for the hole's periodic images. Each functional takes the same structure, which r²SCAN+rVV10 in our DFT code relaxed, mostly from a learned potential's proposal. Each element's binding energies are tied to one measured line, so the functionals' agreement on their size shows little, and it's their changes between members that test them. The runs have a frozen core, and on our test molecules r²SCAN's 2p shifts of Al, Si, P and S were on average 6 to 7% larger than all-electron PySCF's, by up to 0.6 eV, and some metals' were off by as large a share or more. A small shift whose initial- and final-state parts nearly cancel can be off by a larger one. A member with unlike atoms of an element gives the sort that its note names. Unless the quantity names an element, that atom can be of another element from one member to the next, as the one that binds comes first. Outside metals each face has its own zero, its vacuum level, so a change of binding energy between faces includes that of their potentials, and spectra wouldn't show it as it stands. Members can differ in their site and coverage, and their own records have the known errors."], "members": [{"member": "H", "note": "2p3/2 of surface Ni bonded to H, 6 Al and 4 Ni; its sort is unchecked against measurements", "r²SCAN": -0.15, "RPBE": -0.15, "PBEsol": -0.15}, {"member": "N", "note": "2p3/2 of surface Al bonded to 6 Ni and 4 Al, and to N of the species; its sort is unchecked against measurements", "r²SCAN": 0.49, "RPBE": 0.46, "PBEsol": 0.48}, {"member": "O", "note": "2p3/2 of surface Ni bonded to 6 Al and 4 Ni, and to O of the species; its sort is unchecked against measurements", "r²SCAN": -0.42, "RPBE": -0.43, "PBEsol": -0.43}, {"member": "F", "note": "2p3/2 of surface Al bonded to 6 Ni and 2 Al, and to F of the species; its sort is unchecked against measurements", "r²SCAN": 0.17, "RPBE": 0.17, "PBEsol": 0.16}, {"member": "S", "note": "2p3/2 of surface Ni bonded to 6 Al and 3 Ni, and to S of the species; its sort is unchecked against measurements", "r²SCAN": -0.32, "RPBE": -0.31, "PBEsol": -0.3}, {"member": "Cl", "note": "2p3/2 of surface Ni bonded to 6 Al and 4 Ni, and to Cl of the species; its sort is unchecked against measurements", "r²SCAN": -0.45, "RPBE": -0.45, "PBEsol": -0.44}, {"member": "Br", "note": "2p3/2 of surface Ni bonded to 6 Al and 4 Ni, and to Br of the species; its sort is unchecked against measurements", "r²SCAN": -0.39, "RPBE": -0.38, "PBEsol": -0.38}], "agreement": {"margin": 0.1, "all methods": {"on_each_member's_sign": {"agree": 7, "disagree": 0}, "on_each_pair's_order": {"agree": 16, "disagree": 0, "too_close_to_tell": 5}}, "RPBE against r²SCAN": {"on_each_member's_sign": {"agree": 7, "disagree": 0}, "on_each_pair's_order": {"agree": 16, "disagree": 0, "too_close_to_tell": 5}, "mean_difference": -0.00286, "mean_absolute_difference_as_percent_of_the_mean_size": 2.5, "mean_absolute_difference_in_changes_between_members_as_percent_of_their_mean_size": 3.8}, "PBEsol against r²SCAN": {"on_each_member's_sign": {"agree": 7, "disagree": 0}, "on_each_pair's_order": {"agree": 16, "disagree": 0, "too_close_to_tell": 5}, "mean_difference": 0.00143, "mean_absolute_difference_as_percent_of_the_mean_size": 2.9, "mean_absolute_difference_in_changes_between_members_as_percent_of_their_mean_size": 3.5}}}]}